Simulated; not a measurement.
{"formula": "FeRh2Se4", "space_group": "C2/m", "property": "lattice thermal conductivity", "of": {"temperature_K": 300}, "method": {"name": "the phonons' Boltzmann equation with three-phonon, four-phonon and isotope scattering but none by electrons or spins, and wave-like tunnelling between branches, on forces from r²SCAN", "program": "The DFT code, phono3py 4.13 and FourPhonon 1.3, with our own scripts for the force constants", "known_error": "In our test of r²SCAN near 300 K on 44 crystals that are bonded in three dimensions, it lay typically 13% above single crystals' measured values and 50% above polycrystals', and one in ten was off by a factor of 2. None of those was a metal or a magnet, or held hydrogen."}, "notes": ["The crystal is taken as perfectly ordered, and any mixing of its elements on one kind of site, as in a solid solution, would usually lower the conductivity, and greatly if their masses differ widely.", "The conductivity is a mean over directions, for the perfect lattice as it is at 0 K, whether or not that survives to this temperature.", "The force constants were fitted to the forces in 100 randomly displaced supercells, without the long-range forces of Born charges, for which the crystal's gap in r²SCAN is too narrow.", "The forces are those of the antiferromagnetic state that was calculated, at 0 K. Heat that the spins carry is left out, and so is their scattering of phonons. That scattering would lower the lattice's part, above all where the spins are disordered. In our test at 300 K, MnF₂, MnO and MnTe, and NiO and Fe₂O₃ with a U, came out at 0.7 to 1.4 times their measured conductivities, but Cr₂O₃ at 3.4 times.", "The strongest bonds set the cubic forces' share, which says little of a loosely held atom.", "The carriers' medians are weighted by the heat that each mode carries, and that of the free path needn't be the product of the other two. These medians follow whichever modes still carry the heat, so more scattering can raise them.", "The carriers' speed along a direction is only its part that way, and the figures that name no direction are of the mean.", "Branches are counted from the lowest at each wavevector.", "The phonons' mesh has 1,530 wavevectors, and a listed mode's share of the heat is that of all its equivalent wavevectors together. The modes nearest Γ also stand for the longer waves that the mesh misses, so their shares, and those of the lowest frequencies, depend on the mesh.", "Tunnelling between branches is in the conductivity, and is left out of the shares of the heat and of the medians.", "The grains' walls are taken to scatter every phonon. The values by axis within one grain have the bulk crystal's tunnelling.", "As calculated, the crystal has no gap, or one of under 0.1 eV. Heat that electrons carry, which is most of a good metal's, is left out, and so is their scattering of phonons.", "An element's sites are numbered in the order in which the structure lists them.", "The heat capacity and the diffusivity too are the vibrations' alone.", "Wavevectors q are in the reciprocal axes of the conventional cell.", "The remaining notes are on the crystal's structure and ground state.", "A non-collinear magnetic order, of which none was calculated, may be lower.", "r²SCAN's large moments can open a gap in a chalcogenide or pnictide of Fe, Co or Ni that is really a metal, as FeSe is, though a real gap may also be over twice as wide.", "r²SCAN can choose the wrong magnetic order, or give one to a crystal that really has none."], "structure": {"cell": {"a": 12.927, "b": 3.718, "c": 6.471, "beta": 120.75}, "sites": [["Fe", "2a", 0, 0, 0], ["Rh", "4i", 0.2559, 0, 0.2649], ["Se", "4i", 0.1328, 0, 0.4598], ["Se", "4i", 0.3676, 0, 0.0354]], "relaxed_in": "r²SCAN", "starting_structure": "a calculated one from the Materials Project"}, "values": {"conductivity_W_per_m_K": 3.0, "conductivity_by_axis_W_per_m_K": {"a": 1.7, "b": 4.0, "c": 3.4}, "principal_conductivities_W_per_m_K": [1.4, 3.5, 4.0], "isotopically_pure_conductivity_W_per_m_K": 3.0, "conductivity_in_100_nm_grains_W_per_m_K": 2.4, "conductivity_by_axis_within_one_100_nm_grain_W_per_m_K": {"a": 1.4, "b": 3.3, "c": 2.7}, "frequency_below_which_heat_is_carried_in_100_nm_grains_cm-1": {"50%": 68, "90%": 138}, "percent_of_heat_by_the_lowest_three_branches_in_100_nm_grains": 69, "lattice_thermal_diffusivity_mm2_per_s": 1.4, "isochoric_heat_capacity_MJ_per_m3_K": 2.06, "heat_carriers": {"median_free_path_nm": 13, "median_speed_km_per_s": 2.3, "median_lifetime_ps": 5.6, "percent_of_heat_capacity_that_carries_half_the_heat": 2.0}, "heat_carriers_along_the_best_direction": {"median_speed_km_per_s": 1.9, "median_lifetime_ps": 4.7, "percent_of_heat_capacity_that_carries_half_the_heat": 1.6}, "heat_carriers_along_the_worst_direction": {"median_speed_km_per_s": 1.2, "median_lifetime_ps": 7.0, "percent_of_heat_capacity_that_carries_half_the_heat": 0.71}, "frequency_below_which_heat_is_carried_cm-1": {"50%": 58, "90%": 127}, "percent_of_heat_by_frequency_cm-1": {"0 to 20": 7, "20 to 40": 23, "40 to 60": 21, "60 to 80": 17, "80 to 100": 13, "100 to 120": 6, "120 to 140": 4, "140 to 160": 2, "160 to 180": 2, "over 180": 3}, "percent_of_heat_by_branch": {"1": 18, "2": 30, "3": 27, "4": 7, "5": 3, "6": 3, "7 to 21": 12}, "modes_that_carry_the_most_heat": [{"branch": 3, "at": "q = (0, 1/17, 0)", "equivalent_wavevectors": 2, "frequency_cm-1": 25, "speed_km_per_s": 4.7, "lifetime_ps": 39, "percent_of_heat": 2.0}, {"branch": 3, "at": "q = (1/45, 1/17, −1/9)", "equivalent_wavevectors": 4, "frequency_cm-1": 39, "speed_km_per_s": 4.6, "lifetime_ps": 18, "percent_of_heat": 1.8}, {"branch": 3, "at": "q = (1/5, 0, 0)", "equivalent_wavevectors": 2, "frequency_cm-1": 21, "speed_km_per_s": 3.4, "lifetime_ps": 46, "percent_of_heat": 1.4}, {"branch": 2, "at": "q = (2/9, 1/17, −1/9)", "equivalent_wavevectors": 4, "frequency_cm-1": 23, "speed_km_per_s": 2.7, "lifetime_ps": 40, "percent_of_heat": 1.4}, {"branch": 2, "at": "q = (1/45, 0, −1/9)", "equivalent_wavevectors": 2, "frequency_cm-1": 18, "speed_km_per_s": 2.9, "lifetime_ps": 58, "percent_of_heat": 1.3}, {"branch": 3, "at": "q = (1/45, 0, −1/9)", "equivalent_wavevectors": 2, "frequency_cm-1": 27, "speed_km_per_s": 4.2, "lifetime_ps": 24, "percent_of_heat": 1.2}, {"branch": 3, "at": "q = (2/9, 1/17, −1/9)", "equivalent_wavevectors": 4, "frequency_cm-1": 35, "speed_km_per_s": 4.2, "lifetime_ps": 14, "percent_of_heat": 1.1}, {"branch": 3, "at": "q = (2/9, 0, −1/9)", "equivalent_wavevectors": 2, "frequency_cm-1": 29, "speed_km_per_s": 4.3, "lifetime_ps": 21, "percent_of_heat": 1.1}], "heat_capacity_weighted_anharmonic_linewidth_percent_of_frequency": 2.2, "cubic_forces_at_classical_thermal_displacements_percent_of_harmonic": 19, "four_phonon_percent_of_heat_carrying_phonons_scattering": 9, "tunnelling_percent_of_conductivity": 6}, "ground_state": {"method": "r²SCAN", "program": "dft", "energy_above_hull_meV_per_atom": 41, "magnetic_order": "antiferromagnetic"}, "notes_on_the_results": {"notes": ["The direction of the lowest principal value lies 7° from the normal to b and c.", "The conductivity would be 11% higher without four-phonon scattering, and unchanged in the relaxation-time approximation.", "Our own correction for the longest sound waves, which phono3py's mesh samples poorly, gives 8% of the conductivity.", "Tunnelling isn't calculated again for the mean values without four-phonon scattering, with one isotope of each element and in grains, but is held at 0.16 W/(m K).", "By the fitted force constants, the lowest optical mode at Γ is 94 cm⁻¹, moving the atoms mostly along b, with 81% of its kinetic energy on Fe and 12% on Rh; and the lowest mode of the waves that double the cell, at q = (1, 0, 1/2), is 38 cm⁻¹, with 57% of its kinetic energy on Se (40% on Se1 and 17% on Se2) and 35% on Rh. Under 40 cm⁻¹ the fit can be off by tens of cm⁻¹, and can hide a weak instability.", "A separate calculation of its harmonic spectrum, by frozen waves, found no imaginary mode at its own wavevectors."]}, "run_times": {"this_property": ["Drawing of randomly displaced supercells: 2 s on 4 vCPUs (AMD EPYC).", "r²SCAN single point, 104 runs (spin-polarised): from 2.3 min (42 atoms, 28 k-points) to 17 min (70 atoms, 24 k-points) on 16 vCPUs, summing to 11 h.", "phono3py and FourPhonon, phonon Boltzmann transport with three-phonon scattering and randomly sampled four-phonon processes, after a fit of force constants to given forces (7 atoms, 1,530 three-phonon q-points): 8.9 min on 16 vCPUs (AMD EPYC).", "Together these used 186 vCPU-hours."]}}